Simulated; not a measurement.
{"formula": "Sc2ZnP", "space_group": "Amm2", "property": "optical response and colour of a metal", "method": {"name": "r²SCAN", "program": "dft", "known_error": "In our tests on 21 metals, its reflectance near 633 nm missed the measured one by 4 percentage points in the median, but by 19 to 28 in copper, TiN and AuAl₂, and in an earlier test by 38 in VN."}, "notes": ["The spectrum is that of independent particles, without local fields or spin–orbit coupling. The free electrons' damping isn't calculated, but taken as 0.1 eV. The transitions between bands are smeared by 0.1 eV, and their lifetimes, which would smooth peaks and dips, are left out.", "A reflectance is a flat surface's at normal incidence, and the colour is that of its mirror reflection in daylight. They and ε are means over polarisations. The film is free-standing and has that mean ε, and the sunlight is AM1.5G. The sphere is far smaller than the wavelength, and a value for a range is a mean over photon energy. The dip is the lowest clear local minimum from 390 to 750 nm, and its place is only rough.", "The lowest plasmon is taken as the first energy at which ε₁ rises through zero with an ε₂ under 2, or under 5 if that zero is sharp. The strongest peak of energy loss can lie far higher. Over 8 eV ε₁ often grazes zero, so the plasmon can be many eV wide, and another zero could have counted. Its energy hasn't been tested against measurement."], "values": {"unscreened_plasma_energy_of_free_electrons_eV": 3.37, "least_unscreened_plasma_energy_over_polarisations_eV": 2.55, "polarisation_of_plasmon_and_onset": "along a", "lowest_plasmon_eV": 16.01, "interband_onset_eV": null, "reflectance_percent": {"450 nm": 35, "550 nm": 36, "633 nm": 35, "650 nm": 36}, "permittivity_at_633_nm": {"ε1": 3.8, "ε2": 8.9}, "dip_in_reflectance": {"wavelength_nm": 610, "reflectance_percent": 33}, "interband_ε2": {"0.5 eV": 55, "0.75 eV": 30, "1 eV": 16, "1.25 eV": 13, "1.5 eV": 11, "2 eV": 8.5, "3 eV": 12, "5 eV": 9.5}, "colour_CIELAB": {"L*": 66, "a*": 0, "b*": -1, "C*": 1}, "sunlight_absorbed_by_an_opaque_piece_percent": 54, "daylight_through_a_10_nm_film_percent": 42, "width_of_hyperbolic_range_eV": 0.0, "absorption_of_a_small_sphere_in_water_um2_per_um3": {"400 to 700 nm": 14, "700 to 1350 nm": 10}, "mean_interband_ε2_from_800_to_2500_nm": 23}, "structure": {"cell": {"a": 3.714, "b": 3.861, "c": 9.993}, "sites": [["Sc", "2a", 0, 0, 0], ["Sc", "2b", 0.5, 0, 0.2859], ["Zn", "2a", 0, 0, 0.7226], ["P", "2b", 0.5, 0, 0.5593]], "relaxed_in": "r²SCAN", "starting_structure": "a calculated one from the Alexandria database"}, "ground_state": {"method": "r²SCAN", "program": "dft", "energy_above_hull_meV_per_atom": 97, "magnetic_order": "none"}, "notes_on_the_results": {"notes": ["The free electrons' plasma energy is 3.37 eV (4.4 along a, 2.5 along b and 2.8 along c). The plasmon is given for light polarised along a, where the crystal conducts best. That polarisation's ε₁ first rises through zero at 1.38 eV, but with an ε₂ of 9.6 that is too damped to count as a plasmon. The lowest zero that is sharp, or has little loss, is the plasmon at 16.01 eV.", "Up to 8 eV, the mean ε₂ of the transitions between bands has local peaks of 56 at 0.5 eV, 13 at 3.4 eV and 11 at 5.2 eV. For light polarised along a, the ε₂ of the transitions between bands is already over 1 at 0.3 eV, the lowest energy that is looked at, so no onset is given. A clear window, in which it stays under 1 just above the plasmon, is looked for only where the plasmon lies under 5 eV.", "At 633 nm, depending on the polarisation, it reflects 37% along a, 35% along b and 33% along c, a contrast of 4 points.", "The absorption of a small sphere of it in water has no strong, clear peak between 0.5 and 5 eV, but rises to 43 μm² per μm³ by 5 eV. The sphere's plasmon needs ε₁ near −3.5 and a small ε₂.", "From 0.97 eV to 1.59 eV, ε₁ is negative for one polarisation and positive for another, and that is the widest of several such stretches. But to count as hyperbolic it has to be larger in size than ε₂ in both, and no such range is 0.05 eV wide. Within that stretch it comes nearest at 1.44 eV, where ε is 1.7 + 9.7i along a, 4.0 + 14i along b and −2.6 + 9.6i along c."]}, "run_times": {"this_property": ["r²SCAN single point with independent-particle optics (4 atoms, 864 k-points, 432-point k-mesh for the optics, 53 bands, k·p interpolation between the k-points): 61 s on 4 vCPUs (Intel Xeon)."]}}